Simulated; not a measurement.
{"formula": "V2O2IBr", "space_group": "Pmm2", "property": "magnetic ground state among collinear orders", "method": {"name": "r²SCAN+U+rVV10 (U = 1 eV on V)", "program": "dft", "known_error": "On oxides and halides with a U in our tests, it told rightly whether a magnet has a net moment or is an antiferromagnet in 158 of 184, missed measured ordered moments by 0.3 μB on average, and gave an order to 10 of 11 that really have none. Its competing phases and elements may have used any of our builds. Put on one zero, their energies agreed within 0.13 meV per atom in nine of ten, but about one magnetic run in fifty ended in another state."}, "notes": ["The moments are spins alone, and a site's is that within a sphere whose radius is about 0.4 of its atom's shortest bond.", "A label such as V1 counts that element's sites, in the structure's order.", "The values with spin–orbit coupling rest on a further run, with no atom moved and the spins started along c. All the others leave it out.", "In our tests on oxides, the gap in r²SCAN with a U missed measured ones by 0.5 eV on average, and was about as often too wide as too narrow."], "caution": "Some of these results are doubtful; see the notes after them.", "values": {"magnetic_order": "antiferromagnetic", "kind_of_order_is_decided_in_this_method": true, "net_moment_μB_per_formula_unit": 0.0, "site_moments_μB": {"V1": [1.53, -1.53], "V2": [1.53, -1.53]}, "with_spin_orbit": {"sizes_of_spin_moments_μB": {"V": 1.53}}, "without_it_on_the_same_k_points": {"sizes_of_spin_moments_μB": {"V": 1.53}}, "list_of_orders": [{"order": "the ground state's order (spins opposed in half of the V1–V2 pairs at 3.12 Å, none of the V1–V1 pairs at 3.51 Å, all of the V2–V2 pairs at 3.51 Å, all of the V1–V1 pairs at 3.79 Å and all of the V2–V2 pairs at 3.79 Å)", "energy_meV_per_magnetic_atom": -9.3}, {"order": "spins opposed in half of the V1–V2 pairs at 3.12 Å, half of the V1–V1 pairs at 3.51 Å, half of the V2–V2 pairs at 3.51 Å, all of the V1–V1 pairs at 3.79 Å and all of the V2–V2 pairs at 3.79 Å", "energy_meV_per_magnetic_atom": -8.8}, {"order": "spins opposed in half of the V1–V2 pairs at 3.12 Å, none of the V1–V1 pairs at 3.51 Å, none of the V2–V2 pairs at 3.51 Å, all of the V1–V1 pairs at 3.79 Å and all of the V2–V2 pairs at 3.79 Å", "energy_meV_per_magnetic_atom": -8.5}, {"order": "parallel spins", "energy_meV_per_magnetic_atom": 0}]}, "structure": {"cell": {"a": 3.512, "b": 3.785, "c": 8.728}, "sites": [["V", "1a", 0, 0, 0], ["V", "1d", 0.5, 0.5, 0.1994], ["O", "1b", 0, 0.5, 0.0616], ["O", "1c", 0.5, 0, 0.1371], ["I", "1b", 0, 0.5, 0.4365], ["Br", "1c", 0.5, 0, 0.7895]], "relaxed_in": "r²SCAN+U+rVV10 (U = 1 eV on V)", "starting_structure": "a calculated one from the Open Quantum Materials Database"}, "ground_state": {"method": "r²SCAN+U+rVV10", "program": "dft", "energy_above_hull_meV_per_atom": 43}, "notes_on_the_results": {"notes": ["By their coarse meshes of k-points, the list's energies can be several meV off.", "Spins are opposed in half of the V1–V2 pairs at 3.11 Å and in none of the V1–V1 pairs at 3.51 Å. The pairs that O bridges at over 140° are V–O–V at 3.78 Å (148°), all opposed.", "This is the lowest state found from 12 collinear starts. The list's distances and energies, per V, are from rougher runs with fewer k-points, on the structure relaxed from parallel spins. With the two compared states relaxed and with the full k-points, this state lies 10.3 meV per V below parallel spins. The list leaves out further states, from −8.0 up.", "In its magnetic order, a distortion shifts atoms by up to 0.02 Å, which is averaged out in the structure that is given.", "The electrons with a U may settle in several states, and this is the lowest that a search found in this cell."]}}